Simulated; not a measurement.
{"formula": "RhSbS3", "space_group": "Pnma", "property": "effective masses", "method": {"name": "r²SCAN without spin–orbit coupling or phonons, as the bare bands' conductivity masses, averaged over each edge's carriers at 300 K", "program": "The DFT code and BoltzTraP2 26.3.1", "known_error": "We have no test on the edges of a gap that may lie between d levels, whose masses depend strongly on the functional."}, "notes": ["A carrier's mass is the harmonic mean over directions.", "The distance to the next band is the least at one k-point, among the states within 0.1 eV of the edge.", "Coordinates of k are in the reciprocal axes of the conventional cell."], "caution": "The crystal's structure or ground state is in some doubt; see the notes after the results.", "values": {"electron_mass_mₑ": 0.75, "electron_masses_by_direction_mₑ": {"along a": 0.68, "along c": 0.7, "along b": 0.89}, "electron_density_of_states_mass_mₑ": 1.4, "effective_density_of_conduction_states_at_300_K_per_cm3": 4.2e+19, "conduction_bottom_at": "zone-boundary point k = (0, 0.5, 0.5)", "distance_to_the_next_conduction_band_eV": 0.0, "hole_mass_mₑ": 0.66, "hole_masses_by_direction_mₑ": {"along a": 0.44, "along b": 0.62, "along c": 1.6}, "hole_density_of_states_mass_mₑ": 0.78, "effective_density_of_valence_states_at_300_K_per_cm3": 1.7e+19, "valence_top_at": "Γ", "distance_to_the_next_valence_band_eV": 0.24}, "structure": {"cell": {"a": 8.754, "b": 3.666, "c": 12.498}, "sites": [["Rh", "4c", 0.1637, 0.25, 0.048], ["Sb", "4c", 0.0108, 0.25, 0.6697], ["S", "4c", 0.1745, 0.25, 0.4948], ["S", "4c", 0.2989, 0.25, 0.2109], ["S", "4c", 0.4952, 0.25, 0.6014]], "relaxed_in": "r²SCAN", "starting_structure": "a calculated one from the Alexandria database"}, "ground_state": {"method": "r²SCAN", "program": "dft", "energy_above_hull_meV_per_atom": 12, "magnetic_order": "none"}, "notes_on_the_results": {"notes": ["Two bands meet at the conduction bottom, to within 5 meV.", "The remaining notes are on the crystal's structure and ground state.", "Without spin–orbit coupling, a narrow gap in r²SCAN of a compound of Sb, Te, Hg or Tl can be too wide as well as too narrow."]}, "run_times": {"this_property": ["r²SCAN single point with band energies, 6 runs (20 atoms, 60 k-points): from 14 s (bands at 36 k-points) to 31 s (bands at 254 k-points) on 16 vCPUs (AMD EPYC), summing to 2.5 min.", "BoltzTraP2, band interpolation and Boltzmann transport (20 atoms, 7 bands, 702 irreducible k-points): 22 s on 4 vCPUs (AMD EPYC).", "Together these used 42 vCPU-minutes."]}}